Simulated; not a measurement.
{"formula": "Tl3BiO3", "space_group": "P2_1/m", "property": "one free layer's structure and bands, and the energy to peel it off the crystal", "method": {"name": "r²SCAN+rVV10, with HSE06 for the gap that is marked so", "program": "dft", "known_error": "In our tests its exfoliation energies lay within the wide scatter of measurements for three crystals and 35% under the one measurement for a fourth, the gaps of 11 monolayers were on average a fifth narrower than tunnelling spectra give on a substrate (which itself narrows them), and the ionisation energies of three dichalcogenides were within 0.15 eV of the usual values on a substrate, so that with the narrow gaps their affinities came out 0.4 to 0.6 eV too large, while wide-gap BN's ionisation energy was 1.5 eV too small. Those tests were all without HSE06."}, "notes": ["X lies along the layer's a, and Y along its b.", "The layer's other figures leave out spin–orbit coupling.", "The layer was relaxed with about 14 Å of vacuum between its images, keeping its symmetry, and wasn't tested for distortions or unstable vibrations. Its cell is converged to about 0.3% by its stress, with any steps made between relaxations in fixed cells.", "The space group and the ground state are the bulk crystal's, as are the sizes of the errors in the later notes, though their warnings about the method hold for the layer too.", "The remaining notes are on the crystal's structure and ground state.", "The gap in r²SCAN+rVV10 is typically 20 to 30% too narrow, by our tests."], "caution": "Some of these results are doubtful; see the notes after them.", "values": {"exfoliation_energy_meV_per_Å2": 23.7, "exfoliation_energy_meV_per_atom": 51, "layer_band_gap_eV": 1.61, "layer_gap_is_direct": false, "layer_least_direct_gap_eV": 1.86, "layer_valence_top_at": "a point 0.8 of the way from Γ to X", "layer_conduction_bottom_at": "Γ", "layer_band_gap_hse06_eV": 1.99, "layer_band_gap_with_spin_orbit_eV": 1.48, "layer_ionisation_energy_eV": 4.86, "layer_electron_affinity_eV": 3.25, "layer_magnetic_order": "none", "layer_thickness_between_outermost_nuclei_Å": 7.42, "layer_strain_when_freed_percent": 0.0, "layer_spacing_in_the_crystal_Å": 9.78, "shortest_contact_between_layers_Å": 3.42}, "structure": {"free_layer": {"layer_group_in_its_standard_setting": "p2_1/m11", "cell": {"a": 3.55, "b": 8.473, "gamma": 90.0}, "columns": ["element", "x", "y", "height_Å"], "atoms": [["Tl", 0.25, 0.3561, -3.708], ["Tl", 0.25, 0.9422, -3.437], ["Tl", 0.75, 0.5966, -1.402], ["Tl", 0.25, 0.4034, 1.402], ["Tl", 0.75, 0.0578, 3.437], ["Tl", 0.75, 0.6439, 3.708], ["Bi", 0.75, 0.1711, -0.872], ["Bi", 0.25, 0.8289, 0.872], ["O", 0.75, 0.1612, -3.026], ["O", 0.25, 0.3965, -1.208], ["O", 0.25, 0.0154, -1.123], ["O", 0.75, 0.9846, 1.123], ["O", 0.75, 0.6035, 1.208], ["O", 0.25, 0.8388, 3.026]], "relaxed_in": "r²SCAN+rVV10"}, "bulk_crystal": {"cell": {"a": 8.473, "b": 3.55, "c": 9.782, "beta": 92.02}, "sites": [["Tl", "2e", 0.0752, 0.25, 0.3459], ["Tl", "2e", 0.5883, 0.25, 0.8539], ["Tl", "2e", 0.6635, 0.25, 0.3828], ["Bi", "2e", 0.1689, 0.25, 0.9127], ["O", "2e", 0.1448, 0.25, 0.6924], ["O", "2e", 0.6091, 0.25, 0.1232], ["O", "2e", 0.9883, 0.25, 0.1118]], "relaxed_in": "r²SCAN+rVV10", "starting_structure": "a guess, made by putting other elements into another crystal's structure, and relaxing or resizing it with learned potentials"}}, "ground_state": {"method": "r²SCAN+rVV10", "program": "dft", "energy_above_hull_meV_per_atom": 16, "magnetic_order": "none"}, "notes_on_the_results": {"notes": ["Where the edges lie is less sure than the gap, since other valleys may come close.", "In HSE06, by the DFT code, at the same positions and without spin–orbit coupling, the layer's gap is 1.99 eV, indirect by 0.36 eV. The crystal's gap in HSE06 is 1.58 eV.", "In the DFT code's r²SCAN+rVV10, the layer's gap is 1.48 eV with spin–orbit coupling and 1.61 eV without.", "The shortest contact between the crystal's layers is Tl–O, which may be partly a chemical bond, unlike those in the van der Waals crystals of our tests."]}, "run_times": {"this_property": ["r²SCAN+rVV10 single point, 8 runs (14 atoms): from 12 s (63 k-points) to 18 s (12 k-points, cell with vacuum) on 4 vCPUs (Intel Xeon), summing to 1.9 min.", "r²SCAN+rVV10 single point (14 atoms, 63 k-points): 4 s on 16 vCPUs (AMD EPYC).", "r²SCAN+rVV10 relaxation in a fixed cell, 3 runs (14 atoms, 21 k-points, cell with vacuum): from 9 s (5 steps) to 14 s (6 steps) on 16 vCPUs, summing to 34 s.", "r²SCAN+rVV10 single point with band energies, 6 runs (14 atoms, 21 k-points, cell with vacuum): from 8 s (bands at 34 k-points) to 17 s (bands at 45 k-points) on 16 vCPUs, summing to 62 s.", "HSE06 single point with band energies (14 atoms, 21 k-points, bands at 5 k-points, cell with vacuum): 40 s on 32 vCPUs (Intel Xeon).", "HSE06 single point with band energies (14 atoms, 70 k-points, bands at 6 k-points): 30 s on 16 vCPUs (AMD EPYC).", "r²SCAN+rVV10+SOC single point with band energies, 2 runs (14 atoms, 12 k-points, cell with vacuum): 12 s (bands at 14 k-points) and 12 s (with a search for the band edges over many further k-points) on 16 vCPUs (AMD EPYC).", "Together these used 70 vCPU-minutes."]}}